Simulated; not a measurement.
{"formula": "K3TiV2O8", "space_group": "C2/m", "property": "refractive index and optical absorption", "method": {"name": "r²SCAN+U by independent particles, moved to HSE06's gap, without excitons, local fields, phonons or spin–orbit coupling", "program": "dft", "known_error": "We have no test on magnets, and in our tests on 54 other crystals with direct gaps over 1.2 eV, it missed the refractive index measured below the gap by 3% on average."}, "notes": ["In a magnet one shift for all transitions is crude, and those within an ion's own shell, which colour many such crystals, are missing.", "HSE06 can hold up moments and open a false gap in a compound that is really a metal, as many with one d electron or a mixed valence are.", "The onsets share the error of HSE06's gap. In our tests on seven magnetic oxides of Ti or V, HSE06's gap was 0.9 to 2.2 eV wider than the measured one.", "The remaining notes are on the crystal's structure and ground state.", "r²SCAN+U can choose the wrong magnetic order, or give one to a crystal that really has none.", "A U can give moments to a compound with one d electron that really has none, as it does the metal SrVO₃, and VO₂, whose ions really pair.", "With a U, an order of the d orbitals can distort a crystal far more than it really does."], "caution": "Some of these results are doubtful; see the notes after them.", "structure": {"cell": {"a": 9.877, "b": 5.648, "c": 7.403, "beta": 90.46}, "sites": [["K", "2a", 0, 0, 0], ["K", "4i", 0.3324, 0, 0.3162], ["Ti", "2c", 0, 0, 0.5], ["V", "4i", 0.3355, 0, 0.7464], ["O", "4i", 0.1724, 0, 0.6583], ["O", "4i", 0.332, 0, 0.9686], ["O", "8j", 0.0808, 0.2496, 0.3341]], "relaxed_in": "r²SCAN+U (U = 1.4 eV on Ti and 1 eV on V)", "starting_structure": "a calculated one from the Alexandria database"}, "values": {"refractive_index_at_long_wavelengths": 2.09, "electronic_permittivity": 4.37, "refractive_index_at_589_nm": 2.98, "refractive_index_at_589_nm_by_polarisation": {"at 16° from c": 2.24, "along b": 2.48, "at 16° from a": 4.18}, "birefringence_at_long_wavelengths": 0.161, "birefringence_at_589_nm": 1.941, "abbe_number": null, "onset_of_direct_absorption_at_1_per_μm_eV": 1.79, "onset_above_band_gap_eV": 0.35, "onset_of_direct_absorption_at_10_per_μm_eV": 2.1, "direct_absorption_at_589_nm_per_μm": 12, "efficiency_of_an_ideal_solar_cell_0.5_μm_thick_by_direct_absorption_percent": 20.8}, "ground_state": {"method": "r²SCAN+U", "program": "dft", "energy_above_hull_meV_per_atom": 31, "magnetic_order": "antiferromagnetic"}, "notes_on_the_results": {"notes": ["Those differ slightly, which adds to the error of any difference between the runs, and can by itself fail a check.", "Every transition is moved up by 0.72 eV, which makes the least direct gap 1.60 eV, as in HSE06. The band gap in HSE06 is 1.44 eV, and without phonons nothing is absorbed between the two. The spectrum's run in the DFT code moved the transitions up by 0.70 eV, and our own script moved them from there to HSE06's direct gap, keeping their dipoles and finding the change in ε₁ by the Kramers–Kronig relation.", "The transition across r²SCAN+U's least direct gap is forbidden or nearly so: its Kane energy 2|p|²/m is under 0.01 eV. No transition at that point up to 3.0 eV higher has a mean Kane energy of 1 eV.", "Some polarisation reaches 1 per μm at 1.60 eV, and at 2.08 eV all of them do, a spread of 0.49 eV. The first polarisation lies along b and the last along b, 0° apart. In between, the strongest absorption falls back to 0.70 per μm, at 1.69 eV.", "Up to 9 eV, the mean ε₂, smoothed by 0.1 eV, has peaks of 4.5 at 2.2 eV, 4.5 at 6.0 eV, 3.9 at 8.3 eV and 4.3 at 9.0 eV.", "Light of 589 nm lies above the direct gap, so the index there is the real part of a complex one, which we haven't tested and which can change fast with the wavelength. The mean index doesn't rise from 656 nm to 486, where it is 2.44 and 1.47, so it has no Abbe number.", "The mean indices, the absorption, its onsets and the efficiency are from n and k averaged over the three principal polarisations, whose permittivities are the eigenvalues of the complex tensor. The electronic permittivity is the mean of those eigenvalues in the static limit, and so needn't be the mean index squared. At 589 nm the three polarisations have indices of 2.29, 2.48 and 4.16, and coefficients 4πk/λ of 4.6, 1.8 and 28 per μm. The principal polarisations aren't all linear here, so their indices differ from those of linear ones, which give the birefringence. The onsets that are given for single polarisations are for linear ones, which needn't be these. Where the polarisations differ much, a real film or powder can be far from their mean, depending on its grains' size and orientation.", "Sunlight (AM1.5G) offers 31.4 mA/cm² above the band gap of 1.44 eV, of which a film 500 nm thick on a mirror, with no reflection at its front, absorbs 20.0 by direct transitions. With only the radiative loss of a perfect absorber with that gap, a film's efficiency would be 20.8%.", "The remaining notes are on the crystal's structure and ground state.", "The crystal's structure is within 0.1 Å of space group P-3m1.", "The crystal's relaxation began in space group P-3m1 with 14 atoms in the primitive cell, and didn't keep that symmetry."]}, "run_times": {"this_property": ["HSE06 single point with band energies (28 atoms, 18 k-points, bands at 8 k-points, spin-polarised): 2.1 min on 16 vCPUs (Intel Xeon).", "PBEsol+U single point (28 atoms, 8 k-points, spin-polarised): 14 s on 4 vCPUs (Intel Xeon).", "PBEsol+U single point (28 atoms, 8 k-points, spin-polarised): 25 s on 16 vCPUs (Intel Xeon).", "PBEsol+U search for the lowest filling of the orbitals (28 atoms, 8 k-points, spin-polarised, light settings): 4.6 min on 4 vCPUs (Intel Xeon).", "HSE06 single point with band energies (28 atoms, 18 k-points, bands at 8 k-points, spin-polarised): 9.9 min on 16 vCPUs (Intel Xeon).", "r²SCAN+U single point with independent-particle optics (28 atoms, 96 k-points, 48-point k-mesh for the optics, 230 bands, k·p interpolation between the k-points, spin-polarised): 3.2 min on 16 vCPUs (Intel Xeon).", "r²SCAN+U single point with independent-particle optics (28 atoms, 96 k-points, 1 k-point for the optics, 67 empty bands, spin-polarised): 97 s on 16 vCPUs (Intel Xeon).", "Together these used 4.9 vCPU-hours.", "Of these, the runs added for a hybrid functional (methods run: HSE06, PBEsol+U) used 3.7 vCPU-hours.", "Of these, the runs added for an absorption spectrum (methods run: r²SCAN+U) used 77 vCPU-minutes.", "A calculation may also rest on runs that weren't added for it."]}}